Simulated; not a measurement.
{"formula": "Y2Ni12Si7", "space_group": "P-6", "property": "plasma frequency and Fermi velocity", "method": {"name": "r²SCAN", "program": "The DFT code and BoltzTraP2 26.3.1", "known_error": "In our tests on 28 metals, its plasma frequencies missed the measured ones by 13% in the median and were mostly too high, most of all in the magnets Fe and FeSn, at 1.7 and 2.6 times the measured."}, "notes": ["BoltzTraP2 interpolated the bands from 234 irreducible k-points. The sums over the Fermi surface are at 300 K, without spin–orbit coupling. The plasma frequency is Drude's, unscreened. All electrons are taken to have one mean free path λ, which isn't calculated. Correlations that make electrons heavier are left out."], "values": {"plasma_frequency_eV": 2.24, "rms_fermi_velocity_1e5_m_per_s": 2.48, "resistivity_times_mean_free_path_1e-16_ohm_m2": 25.8, "lowest_plasma_frequency_eV": 1.66, "highest_plasma_frequency_eV": 3.09, "resistivity_times_mean_free_path_along_best_axis_1e-16_ohm_m2": 15.0, "resistivity_times_mean_free_path_along_worst_axis_1e-16_ohm_m2": 40.2}, "structure": {"cell": {"a": 9.129, "c": 3.664}, "sites": [["Y", "1a", 0, 0, 0], ["Y", "1d", "1/3", "2/3", 0.5], ["Ni", "3j", 0.1105, 0.3886, 0], ["Ni", "3j", 0.3888, 0.2031, 0], ["Ni", "3k", 0.0396, 0.7583, 0.5], ["Ni", "3k", 0.5537, 0.1273, 0.5], ["Si", "1e", "2/3", "1/3", 0], ["Si", "3j", 0.0604, 0.6114, 0], ["Si", "3k", 0.2656, 0.0341, 0.5]], "relaxed_in": "r²SCAN", "starting_structure": "a calculated one from the Alexandria database"}, "ground_state": {"method": "r²SCAN", "program": "dft", "energy_above_hull_meV_per_atom": 13, "magnetic_order": "none"}, "notes_on_the_results": {"notes": ["The plasma frequency is 1.66 eV in the ab plane and 3.09 along c, with a root mean square of 2.24. On their own k-mesh, these sums have 0.39 states per eV and atom at the Fermi level.", "The resistivity times λ is 40.2 × 10⁻¹⁶ Ω m² in the ab plane and 15.0 along c, with a harmonic mean of 25.8."]}, "run_times": {"this_property": ["r²SCAN single point with band energies, 5 runs (21 atoms, 275 k-points): from 18 s (bands at 35 k-points) to 72 s (bands at 320 k-points) on 16 vCPUs (AMD EPYC), summing to 3.9 min.", "BoltzTraP2, band interpolation and Boltzmann transport, 3 runs (21 atoms, 10 bands): from 3 s (35 irreducible k-points) to 5 s (234 irreducible k-points) on 4 vCPUs (AMD EPYC), summing to 11 s.", "Together these used 63 vCPU-minutes."]}}